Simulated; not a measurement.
{"formula": "Ni2HfTe3", "space_group": "P2_1/m", "property": "magnetic ground state among collinear orders", "method": {"name": "r²SCAN+rVV10", "program": "dft", "known_error": "On metals of V to Ni other than oxides and halides in our tests, it told rightly whether a magnet has a net moment or is an antiferromagnet in 82 of 96, made strong magnets' net moments 14% too large on average, and gave moments to 13 of 22 that have no magnetic order. Its competing phases and elements may have used any of our builds. Put on one zero, their energies agreed within 0.13 meV per atom in nine of ten, but about one magnetic run in fifty ended in another state."}, "notes": ["The moments are spins alone, and a site's is that within a sphere whose radius is about 0.4 of its atom's shortest bond.", "A label such as Ni1 counts that element's sites, in the structure's order.", "The values with spin–orbit coupling rest on a further run, with no atom moved and the spins started along c. All the others leave it out.", "Moments that are too large can reverse the polarisation's sign, as they do in iron.", "In our tests, without rVV10, r²SCAN made most magnetic metals' net moments too large, a few by over half. A weak moment can be several times too large, and even a large one may not be real."], "caution": "Some of these results are doubtful; see the notes after them.", "values": {"magnetic_order": "ferromagnetic", "kind_of_order_is_decided_in_this_method": false, "net_moment_μB_per_formula_unit": 0.8, "magnetisation_T": 0.065, "site_moments_μB": {"Ni1": 0.23, "Ni2": 0.39, "Te1": 0.04}, "spin_polarisation_at_fermi_level_percent": -45, "with_spin_orbit": {"sizes_of_spin_moments_μB": {"Ni": {"from": 0.24, "to": 0.35}}, "net_spin_moment_μB_per_formula_unit": 0.75}, "without_it_on_the_same_k_points": {"sizes_of_spin_moments_μB": {"Ni": {"from": 0.24, "to": 0.36}}, "net_spin_moment_μB_per_formula_unit": 0.76}, "list_of_orders": [{"order": "parallel spins", "energy_meV_per_magnetic_atom": 0}, {"order": "spins opposed in none of the Ni2–Ni2 pairs at 2.74 Å, none of the Ni1–Ni2 pairs at 4.15 Å, all at 6.09 Å and all of the Ni2–Ni2 pairs at 7.11 Å", "energy_meV_per_magnetic_atom": 0.1}, {"order": "spins opposed in none of the Ni2–Ni2 pairs at 2.74 Å, half of the Ni1–Ni2 pairs at 4.15 Å, half at 6.09 Å and all of the Ni2–Ni2 pairs at 7.11 Å", "energy_meV_per_magnetic_atom": 1.2}]}, "structure": {"cell": {"a": 7.467, "b": 3.868, "c": 10.269, "beta": 105.91}, "sites": [["Ni", "2e", 0.0408, 0.25, 0.431], ["Ni", "2e", 0.5905, 0.25, 0.0886], ["Hf", "2e", 0.202, 0.25, 0.6984], ["Te", "2e", 0.582, 0.25, 0.8421], ["Te", "2e", 0.732, 0.25, 0.5067], ["Te", "2e", 0.9528, 0.25, 0.1651]], "relaxed_in": "r²SCAN+rVV10", "starting_structure": "a calculated one, made by putting other elements into a structure from the Materials Project or the Crystallography Open Database and relaxing it with the learned potential PET-OMat"}, "ground_state": {"method": "r²SCAN+rVV10", "program": "dft", "energy_above_hull_meV_per_atom": 60}, "notes_on_the_results": {"notes": ["By their coarse meshes of k-points, the list's energies can be several meV off.", "The polarisation is averaged over about 0.1 eV, and is negative since it favours the minority spin.", "The magnetic order is undecided, since the lowest states are too close to rank with confidence. One of them has opposed spins and no net moment, and the values are for another. DFT often gives a metal weak moments that the real one lacks, so this one's may not be real.", "No state is clearly lower than this one, of those found from 27 collinear starts. The list's distances and energies, per Ni, are from rougher runs with fewer k-points, on the structure relaxed from parallel spins. With the two compared states relaxed and with the full k-points, the best other state lies 0.3 meV per Ni lower. That is so slight that parallel spins are shown by convention. The list leaves out further states, from +2.2 up."]}}